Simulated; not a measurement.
{"formula": "SrRhCu", "space_group": "Imma", "property": "orbital make-up of the electronic states", "method": {"name": "r²SCAN, with Löwdin's projections of the states", "program": "our DFT code", "known_error": "In our tests on 61 crystals, our DFT code and VASP agreed within 0.05 eV on a centre and 1 point on a share nine times in ten, but another choice of orbitals often changes a share by 10 to 60% of itself, and typically moves a centre by 0.1 eV, or by 0.3 for an early metal's d and 0.7 for a metal's p."}, "notes": ["Our DFT code projects the states on free atoms' orbitals, made orthogonal by Löwdin's method, and our own script averages over energy, so counts and shares are approximate.", "A shell's centre is the mean energy of the middle 80% of its filled states, over all its element's atoms, and its marks are the means around their 10% and 90% points. Its count includes its share of the bonds, so a formally empty shell has one too.", "Energies are from the Fermi level, and states are counted down to −12 eV. A shell may have gaps between its marks, so its centre is a mean and needn't be a level. Weight in a distant band can pull a mark far out, and the centre too.", "Densities of states are of both spins, and are converged to about 5%, except beside narrow peaks and in dips. Those at the Fermi level are averaged over about 0.1 eV, so beside a steep edge they take in its tail.", "The rest of the states lies in shells that aren't named, such as most elements' outer s, or in no orbital, as between the atoms. Most metals' empty p shells aren't projected on, so their neighbours' counts and shares take in part of that weight.", "The empty d shell of Sr is projected on for the shares, and not for the counts.", "The d shell of Sr is wide enough to take in part of the neighbours' states, so its weight at the Fermi level can be too high."], "structure": {"cell": {"a": 5.273, "b": 5.582, "c": 7.54}, "sites": [["Sr", "4e", 0, 0.25, 0.6274], ["Rh", "4a", 0, 0, 0], ["Cu", "4c", 0.25, 0.25, 0.25]], "relaxed_in": "r²SCAN", "starting_structure": "a calculated one from the Alexandria database"}, "values": {"filled_shells": {"Rh 4d": {"electrons_per_atom": 8.8, "centre_eV": -1.91, "lower_mark_eV": -3.6, "upper_mark_eV": -0.7}, "Cu 3d": {"electrons_per_atom": 9.8, "centre_eV": -2.96, "lower_mark_eV": -3.6, "upper_mark_eV": -1.8}}, "states_at_the_fermi_level_per_eV_per_atom": 0.63, "mean_states_per_eV_per_atom_in_ranges_from_the_fermi_level": {"−1.5 to 0 eV": 1.06, "−0.3 to 0 eV": 0.44, "0 to 0.3 eV": 0.64, "0 to 1.5 eV": 0.45}, "shares_at_the_fermi_level_percent": {"Rh 4d": 50, "Sr 4d": 16, "Cu 3d": 9, "the rest": 25}, "states_at_the_fermi_level_per_eV_per_atom_of_its_element": {"Sr 4d": 0.3, "Rh 4d": 0.94, "Cu 3d": 0.17}}, "ground_state": {"method": "r²SCAN", "program": "our DFT code", "energy_above_hull_meV_per_atom": 15, "magnetic_order": "none"}, "notes_on_the_results": {"notes": ["Within 1.5 eV of the Fermi level the density of states, per eV and atom and averaged over about 0.1 eV, is highest (2.61) at −1.35 eV. Within 1.5 eV of the Fermi level it is lowest (0.25) at +0.65 eV."]}, "run_times": {"this_property": ["Our DFT code, r²SCAN single point with density of states, 2 runs (6 atoms, 8×8×8 k-mesh, 15×15×15 k-mesh for the density of states): 14 to 19 s each on 16 vCPUs (AMD EPYC).", "Of these, the runs added for the analysis of the shells (methods run: r²SCAN) used 5.1 vCPU-minutes.", "Of these, the runs added for the analysis of the Fermi level (methods run: r²SCAN) used 3.7 vCPU-minutes.", "A calculation may also rest on runs that weren't added for it."]}}